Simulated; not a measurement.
{"formula": "Cu2TiTe3", "space_group": "C2/m", "property": "vacancy", "of": {"defect": "Te vacancy", "site": ["Te", "4i", 0.4158, 0, 0.6369], "charge": 0}, "method": {"name": "r²SCAN supercell, relaxed in a fixed cell", "program": "dft", "known_error": "In 25 pure metals the vacancy's energy was 0.3 eV from the measured one on average and up to 1.1 eV off; no alloy or metallic compound was checked, and of magnetic compounds only two oxides, whose O vacancies were 0.3 and 0.9 eV too high."}, "notes": ["It is in a supercell of 48 atoms that repeats every 10.8 Å.", "In the compound the chemical potential of Te is at most its element's, and wherever it is lower, the vacancy costs less by as much.", "An element's sites are numbered in the order in which the structure lists them.", "The values leave out spin–orbit coupling.", "The remaining notes are on the crystal's structure and ground state.", "r²SCAN puts Cu's and Ag's filled d levels too high, so such a compound's gap is typically 0.6 to 1.1 eV too narrow, and can close."], "caution": "Some of these results are doubtful; see the notes after them.", "values": {"formation_energy_with_its_atom_put_in_its_element_eV": 2.64, "the_same_with_no_atom_moved_eV": 3.2, "element_as": "trigonal Te (space group P3_121)", "change_of_net_moment_muB": null}, "structure": {"cell": {"a": 19.987, "b": 4.003, "c": 7.179, "beta": 97.69}, "sites": [["Cu", "4i", 0.0456, 0, 0.1521], ["Cu", "4i", 0.2852, 0, 0.575], ["Ti", "4i", 0.3537, 0, 0.9393], ["Te", "4i", 0.0859, 0, 0.8317], ["Te", "4i", 0.2481, 0, 0.2117], ["Te", "4i", 0.4158, 0, 0.6369]], "relaxed_in": "r²SCAN", "starting_structure": "a measured one from the Crystallography Open Database"}, "ground_state": {"method": "r²SCAN", "program": "dft", "energy_above_hull_meV_per_atom": 0, "magnetic_order": "none"}, "notes_on_the_results": {"notes": ["Of the sites that DFT relaxed, the cheapest is Te3.", "Relaxing moves the nearest atoms: 3 Cu by 0.36 to 0.59 Å outwards; 1 Ti by 0.32 Å outwards. The distances that shorten by 0.4 Å or more, to under 3.6 Å, are 2 Cu–Cu from 4.00 to 3.48 Å.", "A learned potential (PET-OMat) gave DFT its first guesses. It also pushed the atoms around this vacancy to look for other minima, and the lowest that it reached in that way led DFT to a higher form. From the undistorted crystal, DFT reached the same energy. Also relaxed: Te2 from a pushed guess, 0.31 eV higher (its largest move is Cu's 2.12 Å and its shortest new contact is Cu–Cu at 2.38 Å); Te3 from a pushed guess, 0.32 eV higher (its largest move is Cu's 1.25 Å and its shortest new contact is Cu–Cu at 2.52 Å); Te1, 0.47 eV higher (its largest move is Cu's 0.50 Å); Te2 from its first guess, 0.51 eV higher. That comparison is only on the relaxation's coarser k-points.", "It came out with a moment of 1.8 μB, which isn't settled, since r²SCAN gives false moments to some non-magnetic metals.", "The remaining notes are on the crystal's structure and ground state.", "Spin–orbit coupling takes the ground state's density of states at the Fermi level from 0.03 to 0.06 per eV per atom."]}, "run_times": {"this_property": ["The learned potential PET-OMat, relaxations of a supercell with a vacancy (47 atoms, 3 defect positions): 37 s on 16 vCPUs (Intel Xeon).", "r²SCAN relaxation in a fixed cell, 10 runs (18 k-points): from 64 s (48 atoms, 4 steps) to 7.3 min (47 atoms, spin-polarised, 8 steps) on 16 vCPUs (AMD EPYC), summing to 25 min.", "r²SCAN single point, 19 runs: from 38 s (47 atoms, 18 k-points) to 15 min (47 atoms, 150 k-points, spin-polarised) on 16 vCPUs (AMD EPYC), summing to 48 min.", "r²SCAN single point (12 atoms, 72 k-points): 20 s on 4 vCPUs (AMD EPYC).", "Together these used 20 vCPU-hours.", "Its runs, timed or not, include those on the perfect crystal, but not any shared ones behind its element's energy."]}}